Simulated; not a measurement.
{"fragment": "Ir(cyclo[CCHCHCHCH])(CH2CHCHCH2)", "formula": "IrC9H10", "face": "Ir(111)", "about": "Part of a network of reactions for the thermal atomic layer deposition of Ir on itself. The slab was cut from the crystal at rev-vdW-DF2's lattice (a = 3.859 Å), and is 11.1 Å thick, with its lowest 67% of atoms held. In rev-vdW-DF2's tests of this slab with Cl, CO and an adatom, a finer k-mesh than the energies' moved an energy of adsorption by up to 0.02 eV (1.0%), a wider cell (where the site was the same) by 0.05 eV (2.3%), and more held layers by 0.06 eV (2.9%), where the percentages are of those energies' mean size.", "method": "Plane-wave PAW DFT. rev-vdW-DF2 made the structures and vibrations, from starts that learned potentials proposed, and r²SCAN+rVV10, optB88-vdW and RPBE are single points on those structures. optB88-vdW is close kin to rev-vdW-DF2, so their agreement shows little, and RPBE has no dispersion, so it binds large fragments too weakly. A star marks what is adsorbed. Each fragment is alone in its cell on a clean face, where a film that grows is crowded and rough. Energies are electronic, with no zero-point energy unless they say so. The slab is Ir150, with its lowest 100 atoms held, in a cell of 1.61 nm² by 30 Å, with a dipole correction. Its k-mesh is 2×2 shifted for structures and 3×3 shifted for energies, which are extrapolated from a Gaussian smearing of 0.2 eV. Each energy had a search for lower electronic states. rev-vdW-DF2's also tested for a magnet, and the other methods have spin only where it found one. Free molecules and solids were relaxed in rev-vdW-DF2 too, in cells and meshes of their own, and each method has one cutoff for them and the slab. Atoms count as bonded within 1.22 times the sum of their covalent radii plus 0.1 Å, and hollows of different stacking aren't told apart. Wavenumbers are with the slab held still, so by the reduced mass the stretch of a bond to one of its atoms is too low, by up to about half where that atom is much the lighter.", "search": "The learned potential PET-MAD relaxed 112 starts, which were made by docking it at random sites. It then tried 96 changes to the lowest. Another learned potential relaxed 144 more starts. DFT relaxed 4 of the proposed structures.", "known_errors": ["Against 9 binding energies of H, O and small molecules on Ru, Rh and Ir, derived from measurements, the mean absolute error was 0.33 eV (29% of the mean size) in rev-vdW-DF2, 0.49 (43%) in r²SCAN+rVV10, 0.33 (29%) in optB88-vdW and 0.29 (25%) in RPBE. In rev-vdW-DF2, all of them were too strong. RPBE's error is mostly that of NH₃ and two alkanes, which it binds too weakly or not at all. In rev-vdW-DF2, 7 differences between them of over 0.2 eV (0.61 on average) were 25% off, and 100% had the right sign. So rev-vdW-DF2 missed our pass mark (0.2 eV and 25%, with differences under 50% off and 85% right in sign). Trends between faces are barely tested. No measured case had a halogen, a precursor or a large ligand, or was on Mo or a compound.", "In all 26 whole reactions that were checked against tabulated enthalpies (of metal halides, carbonyls and RuO₄), all four methods put the way from the gaseous precursor to the film too far uphill, by a mean 1.6 to 1.9 eV a molecule (47% to 57% of the mean size). Their spread doesn't show this error, and how it's shared among the steps is unknown.", "A random 75 early fragments were searched again, about three times as hard and from another seed. In rev-vdW-DF2 that found a state over 0.1 eV lower (3% of a mean formation energy) in 6 of them, by at most 0.8 eV. The larger ones among them had had about 50 to 65 starts on PET-MAD, where later ones have 112."], "first_starts_that_became_something_else_on_PET-MAD": {"Ir(cyclo[C(CH(CH2)(CHCH2))CHCHCHCH])*": 2, "Ir(cyclo[CCHCHCHCH])(CH2CHCCH2)* + H*": 2, "Ir(cyclo[CCHCHCHCH])* + CH2CHCHCH2*": 2, "Ir(CH2CHCHCH2)(CHCHCHCHC)*": 1, "others": 3}, "formation_energy_eV": {"reaction": "Ir(solid) + 9 CH4(g) → Ir(cyclo[CCHCHCHCH])(CH2CHCHCH2)* + 13 H2(g)", "rev-vdW-DF2": 7.76, "r²SCAN+rVV10": 8.36, "optB88-vdW": 7.91, "RPBE": 11.21, "range": "3.45 eV, 39% of their mean size (0.60 eV without RPBE)", "signs": "agree"}, "in_rev-vdW-DF2": {"bonded": "Ir to 3 Ir; C to 1 Ir (×8)", "bonds_to_the_slab_Å": {"Ir1–Ir(s)": [2.43, 2.54, 2.87], "C5–Ir(s)": [2.27], "C7–Ir(s)": [2.31], "C9–Ir(s)": [2.13], "C12–Ir(s)": [2.22], "C13–Ir(s)": [2.25], "C15–Ir(s)": [2.2], "C17–Ir(s)": [2.24], "C19–Ir(s)": [2.14]}, "own_bonds_Å": {"Ir1–C2": 2.04, "C2–C5": 1.49, "C5–C7": 1.43, "C7–C9": 1.47, "Ir1–C12": 1.96, "C12–C13": 1.45, "C13–C15": 1.48, "C15–C17": 1.44, "C12–C19": 1.52, "C17–C19": 1.49}, "bader_charge_e": -0.21, "bader_charges_e": {"Ir1": 0.29, "C2": -0.16, "C5": -0.07, "C7": -0.1, "C9": -0.09, "C12": -0.22, "C13": -0.09, "C15": -0.08, "C17": -0.08, "C19": -0.09}, "work_function_eV": {"clean": 5.75, "with_it": 4.61}, "d_band_centre_of_the_bonded_atoms_when_clean_eV": -2.13, "largest_move_of_a_slab_atom_Å": 0.28, "wavenumbers_cm-1": "85 99 122 138 140 152 161 257 270 299 331 336 380 397 403 501 551 569 584 611 668 740 746 782 819 826 833 855 871 907 908 937 947 989 1000 1002 1027 1033 1043 1125 1128 1175 1199 1262 1275 1313 1343 1375 1377 1412 2807 2913 2975 2985 3019 3025 3044 3084 3089 3099", "poses_and_their_eV_above_it_on_the_structures_mesh": [["Ir to 3 Ir; C to 1 Ir (×8)", 0.0], ["Ir to 4 Ir; C to 1 Ir (×7)", 0.03], ["Ir to 3 Ir; C to 1 Ir (×5)", 0.21], ["Ir to 4 Ir; C to 1 Ir (×8)", 0.21]], "structure_Å": "Ir1 0.00 0.00 1.99; C2 1.33 0.68 3.38; H3 1.77 -0.17 3.93; H4 0.80 1.35 4.07; C5 2.35 1.37 2.54; H6 3.37 0.96 2.63; C7 2.27 2.75 2.16; H8 3.24 3.29 2.18; C9 1.07 3.60 2.20; H10 1.26 4.59 2.62; H11 0.18 3.13 2.64; C12 -1.34 -1.42 2.20; C13 -2.78 -1.23 2.21; H14 -3.27 -0.33 2.58; C15 -3.43 -2.56 2.25; H16 -4.42 -2.71 2.70; C17 -2.40 -3.56 2.22; H18 -2.51 -4.56 2.62; C19 -1.06 -2.91 2.12; H20 -0.25 -3.30 2.75; Ir(s) -1.99 -0.92 0.14; Ir(s) 0.92 -1.02 -0.01; Ir(s) -0.63 1.49 0.04; Ir(s) 2.16 1.41 0.28; Ir(s) 0.77 3.82 0.10; Ir(s) -3.33 -3.34 0.20; Ir(s) -0.55 -3.31 0.08"}, "notes_on_the_results": {"doubts": ["It has a ring that lies on the slab, and holds its Ir by only one carbon, so it's well on the way to splitting."]}, "run_times": ["a search for a fragment's poses with the learned potential PET-MAD (170 atoms): 1,754 s on 16 vCPUs (AMD EPYC).", "relaxations with a learned potential, and not DFT (170 atoms): 22 s on one shared H100.", "rev-vdW-DF2 relaxation of a slab, 5 runs (150 to 170 atoms): 177 to 805 s each on 16 vCPUs (AMD EPYC).", "a run of the DFT code that needed more memory, 3 runs (150 to 170 atoms): 260 to 318 s each on 16 vCPUs (AMD EPYC).", "rev-vdW-DF2 single point on a slab, with a search for lower electronic states, 3 runs (150 to 170 atoms): 962 to 5,256 s each on 32 vCPUs (AMD EPYC, Intel Xeon).", "r²SCAN+rVV10 single point on a slab, with a search for lower electronic states, 2 runs (150 to 170 atoms): 475 to 709 s each on 16 vCPUs (AMD EPYC).", "optB88-vdW single point on a slab, with a search for lower electronic states, 2 runs (150 to 170 atoms): 189 to 819 s each on 16 vCPUs (AMD EPYC, Intel Xeon).", "RPBE single point on a slab, with a search for lower electronic states, 2 runs (150 to 170 atoms): 123 to 557 s each on 16 vCPUs (AMD EPYC, Intel Xeon).", "rev-vdW-DF2 single point on a slab, with a search for lower electronic states (150 atoms): 111 s on 16 vCPUs (AMD EPYC).", "rev-vdW-DF2 force constants of an adsorbate by finite differences in the DFT code, 4 runs (170 atoms): 1,879 to 8,217 s each on 16 vCPUs (Intel Xeon)."]}